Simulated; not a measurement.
{"material": "amorphous SiO₂/largely crystalline HfO₂ with an oxide layer of 50% Dy and 50% Zr, at 10.9×10¹⁴ cations/cm²", "family": "thinner and thicker dipole layers between amorphous silica and largely crystalline hafnia", "design": {"dopant": "Dy", "codopant": "Zr", "share": 50, "cations": 12}, "added_cations_1e14_per_cm2": {"Dy": 5.44, "Zr": 5.44}, "method": "Learned potentials made this structure. NEP89 quenched the two films, and PET-MAD relaxed them, and then, with every mass set to 25 u, melted the middle of the stack at 5000 K, held it at 3200 K for 4.5 ps, cooled it to 1400 K in 9 ps and then to 100 K, and relaxed it. r²SCAN in our DFT code at 500 eV (PAW, Γ point, dipole correction) then relaxed it for up to 12 steps, towards 0.12 eV/Å. Atoms tagged 0 stayed where the potentials put them, and those tagged 2 moved as one body. The undoped stacks' and crystalline oxides' values were calculated beforehand in our DFT code, with the same PAW files. A threshold shift is the vacuum step of a blank, which is the same stack with a layer of HfO₂, less this stack's. The learned potential is poor for open 4f shells, so it melted Y in place of Dy, and only the DFT relaxation tells the two apart. There Dy is trivalent, with its 4f electrons held in the core, so their levels are left out of the gap. The blank's layer has as many cations as this one. What HSE06 adds to the blank is taken from a blank with eight. No cell was tested for whether bonds still join the silica to the hafnia.", "check_against_measurements": "At this dose the method failed its check. With La, Al and Y, mean shifts from the blank were 0.37 V off, where predicting no shift gives 0.29, though the three came out in the measured order. From the stack with no layer, which wasn't the check's zero, they were 0.20 V off. The measured values were interpolated or scaled from other doses, and the other elements and quantities are unchecked at this one. Measured with Dy alone, in other stacks: about −0.25 V from a 1 nm cap, of which an unknown share reached the interface (Van Elshocht et al., Journal of Vacuum Science and Technology B 27, 209, 2009). No measured shift was compared for Zr.", "limits": "There is no silicon channel, gate metal or fixed charge, and the layer was put at the interface by hand. The potentials have no explicit long-range electrostatics. PET-MAD's energies favour large dipoles more than r²SCAN's do, so it probably exaggerates differences between layers. The slab's free faces can set its gap. The melt's height is fixed by an assumed volume for each oxide, which the added thickness mostly repeats.", "note": "This is one small glass. Its step scatters from glass to glass by 0.6 to 1.2 V, depending on the layer, so only the mean of many is a prediction. A state's shares are as our DFT code divides it among the atoms, and another division would give other shares.", "caution": "Some of these results are doubtful; see the notes after them.", "zero_of_the_shifts": "The blank only adds HfO₂ to HfO₂, which should shift nothing, yet its vacuum step lies 0.41 ± 0.05 V from that of the stack with no layer, for an unknown cause. So the zero of these shifts is unsure by about that much, and those from the blank were mostly more negative than the measured ones. This layer's mean shift is negative from the blank and positive from the stack with no layer, so the calculation doesn't show which way it moves a threshold.", "threshold_shift_of_all_cells_V": {"mean": -0.297, "standard_error": 0.068, "cells": 128, "mean_from_the_stack_with_no_layer": 0.113}, "r2SCAN": {"vacuum_step_hafnia_less_silica_eV": -0.985, "slab_gap_eV": 4.293, "highest_filled_state_shares": {"Si": 0.0, "O": 0.95, "Hf": 0.04, "Zr": 0.0, "Dy": 0.0}, "lowest_empty_state_shares": {"Si": 0.0, "O": 0.41, "Hf": 0.37, "Zr": 0.2, "Dy": 0.03}, "threshold_shift_V": -0.468, "largest_force_left_eV_per_angstrom": 0.086, "dopants": {"Dy": {"effective_coordination_number": 5.36, "oxygen_bond_angstrom": 2.278, "share_of_its_oxygens_on_Si": 0.46, "share_of_its_oxygens_on_Hf": 0.38}, "Zr": {"effective_coordination_number": 5.13, "oxygen_bond_angstrom": 2.067, "share_of_its_oxygens_on_Si": 0.32, "share_of_its_oxygens_on_Hf": 0.44}}, "Si_O_Si_bridges": 39, "oxygens_on_one_Si": 18, "O_O_bonds": 0}, "structure_from_the_learned_potentials": {"cell_angstrom": [10.5, 10.5, 31.0], "elements": "Si O O O O Si O Si O O O O O O O O Si O O O O Si Si O Si Si Si Si O O O O O O O O O Si O O O Si Si O O O Si O Si Si Si Si O O Si O O O O O O O Si Si O O Si Si O Si O O O O O O O Hf O O O O O O Hf Hf Hf Hf Hf Hf Hf O O Hf Hf Hf Hf Hf Hf Hf Hf Hf Hf O O O O O Hf O O O Hf O O Hf O O O O O O O O O O O O O Hf O O Hf O O O O O Hf O O O O O O Zr O Dy Dy O Zr O Zr Dy O O O O Dy O Zr O O O O O O Dy Zr O O Zr O O O Dy O", "tags": "000001100110010111111111100010001000000110111110011101001001010011111110221112121112121112222121111112212212211121221112221222122211222211122112111111111111111111111111111111111", "positions_angstrom": [[9.438, 1.567, 7.529], [3.667, 6.087, 7.688], [10.252, 8.343, 5.908], [7.912, 2.169, 7.682], [0.241, 3.894, 8.81], [2.896, 1.759, 11.804], [7.915, 6.887, 16.002], [0.986, 3.529, 7.437], [6.335, 0.138, 7.443], [6.061, 6.59, 12.227], [6.255, 1.804, 12.178], [3.45, 8.221, 9.212], [4.907, 9.695, 5.552], [9.34, 2.776, 12.791], [9.073, 8.654, 8.408], [1.313, 0.749, 14.328], [9.733, 9.257, 12.047], [6.086, 4.163, 11.152], [0.039, 4.951, 11.335], [3.289, 8.24, 12.505], [3.569, 0.317, 12.143], [6.04, 7.515, 10.897], [9.452, 6.939, 16.614], [9.147, 0.479, 15.422], [9.89, 4.808, 9.8], [6.342, 1.71, 7.798], [2.511, 9.424, 8.622], [1.383, 8.343, 6.112], [6.09, 4.414, 13.812], [2.467, 2.821, 7.559], [5.47, 8.047, 7.492], [5.261, 2.635, 6.982], [4.308, 4.442, 15.759], [9.355, 0.16, 6.748], [1.267, 4.969, 6.762], [10.402, 2.577, 6.673], [9.43, 6.233, 9.148], [3.481, 10.419, 5.963], [10.253, 1.352, 8.923], [1.686, 10.182, 9.748], [5.309, 6.615, 9.748], [2.72, 5.62, 6.442], [6.584, 5.065, 12.414], [8.678, 3.856, 10.354], [6.016, 1.99, 9.403], [5.386, 8.957, 11.223], [3.807, 6.001, 15.601], [7.583, 8.795, 6.163], [6.082, 9.27, 6.628], [5.689, 2.598, 10.87], [4.411, 9.42, 12.463], [8.969, 7.68, 9.676], [2.229, 6.995, 5.678], [10.035, 0.175, 11.268], [9.071, 9.065, 6.819], [2.196, 9.582, 5.393], [1.514, 1.846, 10.984], [1.453, 8.596, 7.718], [3.56, 4.339, 5.775], [7.491, 7.765, 10.267], [3.37, 10.364, 7.604], [9.916, 8.11, 10.912], [4.518, 7.212, 8.501], [3.714, 2.834, 6.462], [3.37, 1.99, 15.607], [8.198, 5.175, 12.569], [2.001, 2.121, 14.726], [9.22, 4.084, 11.922], [2.717, 5.959, 14.409], [0.576, 0.781, 10.191], [4.049, 2.611, 11.06], [3.457, 1.497, 5.532], [0.292, 9.784, 23.58], [3.796, 2.01, 23.789], [0.217, 8.776, 20.002], [3.798, 3.059, 19.894], [5.756, 7.887, 18.229], [7.295, 0.537, 25.169], [5.47, 3.374, 21.948], [7.291, 9.783, 23.582], [5.457, 5.762, 21.275], [7.676, 8.936, 19.757], [1.945, 3.366, 21.797], [5.543, 6.944, 25.6], [7.273, 4.812, 21.477], [3.794, 0.536, 25.168], [5.622, 2.05, 20.307], [7.327, 9.942, 21.518], [1.955, 7.287, 20.309], [2.043, 8.375, 24.065], [9.044, 3.128, 24.085], [9.042, 4.502, 25.554], [2.045, 1.687, 25.604], [9.011, 7.35, 20.173], [5.544, 8.374, 24.065], [0.405, 10.093, 21.482], [1.756, 2.294, 20.011], [6.022, 9.818, 18.513], [5.467, 6.253, 19.206], [3.71, 4.669, 21.442], [3.948, 9.94, 21.43], [7.293, 5.794, 25.179], [3.793, 5.794, 25.179], [8.985, 8.585, 21.935], [9.043, 6.943, 25.6], [5.542, 9.748, 25.532], [2.038, 5.886, 21.841], [2.041, 4.502, 25.554], [5.545, 3.126, 24.086], [7.451, 6.09, 19.778], [0.202, 0.899, 19.846], [2.128, 8.642, 21.884], [0.293, 5.793, 25.178], [7.258, 3.343, 20.072], [3.792, 4.534, 23.6], [0.294, 0.537, 25.168], [9.065, 0.647, 21.705], [7.26, 0.803, 19.859], [2.977, 8.625, 19.202], [0.292, 4.535, 23.598], [5.543, 4.502, 25.553], [7.294, 4.536, 23.599], [0.287, 6.219, 19.956], [0.294, 2.012, 23.789], [9.046, 9.747, 25.533], [2.042, 6.943, 25.598], [5.54, 8.689, 21.813], [3.794, 7.258, 23.783], [0.292, 7.257, 23.781], [9.044, 8.373, 24.065], [9.003, 5.925, 21.739], [9.04, 3.395, 21.966], [2.045, 3.126, 24.085], [9.044, 1.686, 25.607], [7.293, 7.257, 23.782], [7.296, 2.012, 23.79], [6.602, 1.631, 14.969], [5.612, 4.815, 17.917], [0.226, 4.835, 21.515], [5.546, 1.686, 25.607], [2.045, 9.749, 25.533], [0.062, 3.501, 19.935], [1.013, 9.853, 17.117], [3.789, 9.782, 23.58], [0.379, 8.903, 13.15], [7.523, 1.678, 16.749], [8.383, 9.534, 12.848], [9.67, 9.982, 18.288], [4.929, 2.574, 14.029], [10.094, 5.452, 16.941], [1.918, 7.613, 13.689], [5.213, 6.797, 15.316], [10.34, 3.497, 17.035], [6.692, 5.099, 15.938], [0.906, 3.107, 15.414], [10.348, 7.758, 15.533], [2.229, 0.658, 21.278], [9.362, 7.753, 18.03], [8.09, 1.138, 13.352], [1.761, 2.858, 18.05], [0.26, 9.82, 15.186], [8.31, 3.524, 16.282], [3.163, 6.778, 16.896], [4.678, 9.682, 16.849], [2.705, 2.58, 13.241], [7.458, 10.084, 17.154], [3.454, 5.914, 19.754], [3.946, 3.15, 17.496], [8.959, 2.147, 20.288], [9.22, 1.874, 18.037], [4.581, 0.256, 19.645], [2.922, 8.788, 17.164], [2.346, 8.795, 15.121], [5.822, 1.885, 17.899], [5.287, 9.574, 13.799], [6.247, 8.674, 15.484], [5.563, 0.74, 21.862]]}, "structure_after_r2SCAN": {"cell_angstrom": [10.5, 10.5, 31.0], "elements": "Si O O O O Si O Si O O O O O O O O Si O O O O Si Si O Si Si Si Si O O O O O O O O O Si O O O Si Si O O O Si O Si Si Si Si O O Si O O O O O O O Si Si O O Si Si O Si O O O O O O O Hf O O O O O O Hf Hf Hf Hf Hf Hf Hf O O Hf Hf Hf Hf Hf Hf Hf Hf Hf Hf O O O O O Hf O O O Hf O O Hf O O O O O O O O O O O O O Hf O O Hf O O O O O Hf O O O O O O Zr O Dy Dy O Zr O Zr Dy O O O O Dy O Zr O O O O O O Dy Zr O O Zr O O O Dy O", "tags": "000001100110010111111111100010001000000110111110011101001001010011111110221112121112121112222121111112212212211121221112221222122211222211122112111111111111111111111111111111111", "positions_angstrom": [[9.438, 1.567, 7.529], [3.667, 6.087, 7.688], [10.252, 8.343, 5.908], [7.912, 2.169, 7.682], [0.241, 3.894, 8.81], [2.869, 1.805, 11.76], [7.686, 6.653, 15.938], [0.986, 3.529, 7.437], [6.335, 0.138, 7.443], [6.053, 6.593, 12.221], [6.259, 1.796, 12.137], [3.45, 8.221, 9.212], [4.907, 9.695, 5.552], [9.306, 2.746, 12.776], [9.073, 8.654, 8.408], [1.165, 0.625, 14.222], [9.73, 9.255, 12.005], [6.121, 4.18, 11.084], [0.015, 4.938, 11.341], [3.303, 8.294, 12.392], [3.592, 0.375, 12.082], [6.044, 7.52, 10.89], [9.216, 6.746, 16.548], [9.056, 0.344, 15.428], [9.883, 4.804, 9.801], [6.342, 1.71, 7.798], [2.511, 9.424, 8.622], [1.383, 8.343, 6.112], [5.998, 4.357, 13.734], [2.467, 2.821, 7.559], [5.47, 8.047, 7.492], [5.261, 2.635, 6.982], [4.147, 4.233, 15.596], [9.355, 0.16, 6.748], [1.267, 4.969, 6.762], [10.402, 2.577, 6.673], [9.43, 6.233, 9.148], [3.481, 10.419, 5.963], [10.253, 1.352, 8.923], [1.694, 10.176, 9.749], [5.309, 6.615, 9.746], [2.72, 5.62, 6.442], [6.559, 5.051, 12.39], [8.675, 3.838, 10.336], [5.97, 1.98, 9.39], [5.417, 8.984, 11.172], [3.637, 5.797, 15.459], [7.583, 8.795, 6.163], [6.082, 9.27, 6.628], [5.692, 2.619, 10.858], [4.427, 9.469, 12.393], [8.965, 7.675, 9.663], [2.229, 6.995, 5.678], [10.114, 0.186, 11.297], [9.071, 9.065, 6.819], [2.196, 9.582, 5.393], [1.542, 1.906, 10.864], [1.453, 8.596, 7.718], [3.56, 4.339, 5.775], [7.5, 7.743, 10.27], [3.37, 10.364, 7.604], [9.938, 8.137, 10.852], [4.518, 7.212, 8.501], [3.714, 2.834, 6.462], [3.228, 1.806, 15.511], [8.171, 5.148, 12.566], [1.851, 1.99, 14.656], [9.195, 4.058, 11.915], [2.626, 5.825, 14.192], [0.595, 0.788, 10.174], [4.059, 2.704, 11.134], [3.457, 1.497, 5.532], [0.028, 9.471, 23.459], [3.532, 1.697, 23.667], [-0.024, 8.504, 19.892], [3.559, 2.787, 19.787], [5.485, 7.646, 18.13], [7.031, 0.225, 25.048], [5.218, 3.081, 21.831], [7.026, 9.471, 23.46], [5.197, 5.473, 21.184], [7.386, 8.65, 19.66], [1.683, 3.069, 21.677], [5.278, 6.632, 25.478], [7.017, 4.52, 21.36], [3.53, 0.223, 25.046], [5.372, 1.774, 20.192], [7.074, 9.661, 21.406], [1.694, 6.985, 20.212], [1.779, 8.062, 23.943], [8.78, 2.815, 23.963], [8.777, 4.189, 25.432], [1.78, 1.375, 25.483], [8.74, 7.074, 20.076], [5.279, 8.062, 23.943], [0.172, 9.805, 21.373], [1.524, 2.006, 19.901], [5.817, 9.572, 18.409], [5.197, 6.021, 19.126], [3.461, 4.375, 21.331], [3.695, 9.617, 21.274], [7.028, 5.481, 25.058], [3.528, 5.482, 25.057], [8.722, 8.287, 21.821], [8.778, 6.631, 25.478], [5.278, 9.436, 25.41], [1.778, 5.591, 21.735], [1.777, 4.189, 25.432], [5.28, 2.814, 23.964], [7.18, 5.815, 19.678], [-0.021, 0.613, 19.749], [1.863, 8.343, 21.774], [0.028, 5.481, 25.056], [7.017, 3.06, 19.96], [3.527, 4.222, 23.478], [0.03, 0.225, 25.046], [8.819, 0.348, 21.581], [7.015, 0.528, 19.737], [2.784, 8.33, 19.155], [0.028, 4.223, 23.476], [5.279, 4.19, 25.432], [7.029, 4.224, 23.477], [0.022, 5.938, 19.854], [0.029, 1.7, 23.668], [8.782, 9.434, 25.411], [1.778, 6.631, 25.476], [5.28, 8.38, 21.689], [3.529, 6.945, 23.661], [0.028, 6.945, 23.66], [8.779, 8.06, 23.943], [8.742, 5.627, 21.632], [8.802, 3.095, 21.844], [1.781, 2.814, 23.963], [8.78, 1.374, 25.485], [7.029, 6.944, 23.66], [7.031, 1.699, 23.669], [6.503, 1.64, 14.925], [5.342, 4.594, 17.834], [-0.038, 4.541, 21.398], [5.282, 1.374, 25.485], [1.78, 9.436, 25.411], [-0.174, 3.229, 19.792], [0.91, 9.631, 17.057], [3.524, 9.47, 23.458], [0.315, 8.763, 13.114], [7.342, 1.472, 16.733], [8.368, 9.546, 12.769], [9.525, 9.717, 18.152], [4.808, 2.512, 13.954], [9.938, 5.287, 16.821], [1.927, 7.517, 13.464], [5.032, 6.621, 15.247], [10.168, 3.32, 16.997], [6.509, 4.866, 15.911], [0.769, 2.975, 15.372], [10.02, 7.72, 15.541], [2.002, 0.361, 21.164], [9.092, 7.5, 17.988], [8.037, 1.118, 13.367], [1.562, 2.594, 17.958], [0.151, 9.657, 15.116], [8.144, 3.348, 16.336], [2.931, 6.493, 16.767], [4.489, 9.433, 16.729], [2.554, 2.541, 13.205], [7.243, 9.852, 17.03], [3.194, 5.617, 19.652], [3.743, 2.939, 17.392], [8.719, 1.851, 20.169], [9.018, 1.609, 17.985], [4.338, -0.016, 19.503], [2.768, 8.513, 17.095], [2.196, 8.555, 15.04], [5.596, 1.677, 17.806], [5.277, 9.588, 13.742], [6.098, 8.472, 15.407], [5.305, 0.436, 21.725]]}, "notes_on_the_results": {"known_limit": "Where our DFT code holds a lanthanide's 4f shell in the core, it uses pslibrary's PAW files with an added f projector. That projector was set by agreement with VASP, so a repeat in VASP isn't wholly independent. "}, "run_times": ["melt and quench of 2 cells with the learned potential PET-MAD, 64 runs (177 atoms): 2,281 to 5,021 s each on 4 vCPUs (AMD EPYC, Intel Xeon).", "r²SCAN relaxation in our DFT code, 128 runs (177 atoms): 111 to 1,542 s each on 16 vCPUs (AMD EPYC, Intel Xeon).", "HSE06 single point in our DFT code, 4 runs (177 atoms): 526 to 774 s each on 16 vCPUs (AMD EPYC)."]}